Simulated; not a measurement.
{"formula": "Ca5YMg6", "space_group": "Immm", "property": "relaxed structure and formation energy", "method": {"name": "r²SCAN", "program": "dft", "known_error": "On alloys and other crystals with few anions or none in our tests, it missed measured formation enthalpies by 0.05 eV per atom and volumes by 1.5% on average. Its competing phases and elements may have used any of our builds. Put on one zero, their energies agreed within 0.13 meV per atom in nine of ten, but about one magnetic run in fifty ended in another state."}, "notes": ["A learned potential took the relaxation's first steps, and DFT finished it. No distortion of lower symmetry was looked for, except any that an order of spins or orbitals brings, so the crystal may be unstable against one.", "The hull is built from a list of measured and predicted phases of these elements, in the same method. Most of those were relaxed by a learned potential and then loosely by DFT, which in a few left the potential's cell as it was.", "In our tests the cohesive energies of 22 transition metals missed by 0.4 eV per atom on average, and a compound carries its elements' errors in proportion.", "The states at the Fermi level are averaged over about 0.1 eV.", "A label such as Ca1 counts that element's sites, in the structure's order.", "The formation energy is relative to fcc Ca, hcp Y (ferromagnetic in r²SCAN, unlike the real metal; the moments lower that metal by about 40 meV per Y atom) and hcp Mg.", "Our list of phases has no other structure of this formula, so none was compared."], "values": {"formation_energy_eV_per_atom": -0.081, "energy_above_hull_meV_per_atom": 19, "cohesive_energy_eV_per_atom": 2.15, "band_gap_eV": 0.0, "states_at_fermi_level_per_eV_per_atom": 0.76, "unenhanced_sommerfeld_coefficient_mJ_per_K2_per_mol_of_atoms": 1.8, "density_g_per_cm3": 1.97, "volume_Å3_per_atom": 30.62, "magnetic_order": "none", "dimensions_of_bonding": 3, "is_polar": false, "nearest_neighbours_Å": {"Y–Mg": 3.34, "Ca–Mg": 3.37}, "neighbours": {"Ca1": "8 Mg (4 at 3.41 and 4 at 3.47 Å), 4 Ca at 3.92 Å and 2 Y at 3.94 Å", "Ca2": "8 Mg (2 at 3.37, 4 at 3.38 and 2 at 3.47 Å), 4 Ca (2 at 3.94 and 2 at 3.95 Å) and 2 Y at 3.96 Å", "Ca3": "8 Mg at 3.45 Å and 6 Ca (2 at 3.92, 2 at 3.94 and 2 at 3.95 Å)", "Y": "8 Mg (4 at 3.34 and 4 at 3.35 Å) and 6 Ca (2 at 3.94 and 4 at 3.96 Å)", "Mg1": "2 Y at 3.35 Å and 6 Ca (2 at 3.37, 2 at 3.45 and 2 at 3.47 Å)", "Mg2": "1 Y at 3.34 Å and 7 Ca at 3.38 to 3.47 Å"}, "shortest_distances_of_other_pairs_Å": {"Mg–Mg": 3.73}, "lowest_mixture_of_other_formulas": [{"formula": "CaMg2", "space_group": "P6_3/mmc", "share_of_atoms": 0.625, "formation_energy_eV_per_atom": -0.131, "structure_is_from": "the Materials Project"}, {"formula": "Ca", "share_of_atoms": 0.208}, {"formula": "YMg", "space_group": "Pm-3m", "share_of_atoms": 0.167, "formation_energy_eV_per_atom": -0.112, "structure_is_from": "the Materials Project"}], "energy_above_that_mixture_meV_per_atom": 19}, "structure": {"cell": {"a": 5.574, "b": 7.878, "c": 16.736}, "sites": [["Ca", "2a", 0, 0, 0], ["Ca", "4i", 0, 0, 0.3321], ["Ca", "4j", 0.5, 0, 0.1648], ["Y", "2d", 0.5, 0, 0.5], ["Mg", "4h", 0, 0.2368, 0.5], ["Mg", "8l", 0, 0.2575, 0.1638]], "relaxed_in": "r²SCAN", "before_relaxation": {"source": "a calculated one from the Alexandria database", "space_group": "Immm", "cell": {"a": 5.603, "b": 7.772, "c": 16.784}, "sites": [["Ca", "2a", 0, 0, 0], ["Ca", "4i", 0, 0, 0.3322], ["Ca", "4j", 0.5, 0, 0.165], ["Y", "2d", 0.5, 0, 0.5], ["Mg", "4h", 0, 0.2366, 0.5], ["Mg", "8l", 0, 0.2575, 0.1638]]}}, "notes_on_the_results": {"notes": ["The relaxed crystal is itself among the listed phases, one from Alexandria.", "No moments survive from a start with parallel spins."]}, "run_times": {"relaxation_and_ground_state": ["The learned potential PET-MAD, first guess at the structure, which DFT may not use (12 atoms): 18 s on 4 vCPUs (AMD EPYC).", "r²SCAN single point, 2 runs (12 atoms): 15 s (120 k-points, light settings) and 25 s (24 k-points, spin-polarised) on 4 vCPUs (AMD EPYC).", "r²SCAN single point, 2 runs (12 atoms): 8 s (120 k-points, spin-polarised, light settings) and 9 s (243 k-points) on 16 vCPUs (AMD EPYC).", "r²SCAN relaxation, 2 runs (12 atoms, 4 steps): 10 s (120 k-points) and 12 s (243 k-points) on 16 vCPUs (AMD EPYC).", "r²SCAN single point with band energies (12 atoms, 135 k-points, bands at 120 k-points): 17 s on 16 vCPUs (AMD EPYC).", "Together these used 19 vCPU-minutes."]}}